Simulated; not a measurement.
{"formula": "NaMnInF6", "space_group": "P4_2nm", "property": "magnetic ground state among collinear orders", "method": {"name": "r²SCAN+U (U = 1.7 eV on Mn)", "program": "dft", "known_error": "On oxides and halides with a U in our tests, it told rightly whether a magnet has a net moment or is an antiferromagnet in 158 of 184, missed measured ordered moments by 0.3 μB on average, and gave an order to 10 of 11 that really have none. Its competing phases and elements may have used any of our builds. Put on one zero, their energies agreed within 0.13 meV per atom in nine of ten, but about one magnetic run in fifty ended in another state."}, "notes": ["The moments are spins alone, and a site's is that within a sphere whose radius is about 0.4 of its atom's shortest bond.", "In our tests on five chlorides and bromides, the gap in r²SCAN with a U was up to 1.5 eV too narrow. We have tested no fluoride, whose gap may be several eV too narrow."], "caution": "Some of these results are doubtful; see the notes after them.", "values": {"magnetic_order": "antiferromagnetic", "kind_of_order_is_decided_in_this_method": false, "net_moment_μB_per_formula_unit": 0.0, "site_moments_μB": {"Mn": [4.27, -4.27]}, "list_of_orders": [{"order": "the ground state's order (spins opposed in half of the Mn–Mn pairs at 4.98 Å and half at 6.12 Å)", "energy_meV_per_magnetic_atom": -0.3}, {"order": "spins opposed in all of the Mn–Mn pairs at 4.98 Å and half at 6.12 Å", "energy_meV_per_magnetic_atom": -0.2}, {"order": "parallel spins", "energy_meV_per_magnetic_atom": 0}, {"order": "spins opposed in none of the Mn–Mn pairs at 4.98 Å and half at 6.12 Å", "energy_meV_per_magnetic_atom": 0.1}]}, "structure": {"cell": {"a": 4.98, "c": 10.022}, "sites": [["Na", "2a", 0, 0, 0], ["Mn", "2a", 0, 0, 0.3319], ["In", "2a", 0, 0, 0.6665], ["F", "4c", 0.1844, 0.1844, 0.5029], ["F", "4c", 0.2009, 0.2009, 0.8194], ["F", "4c", 0.2045, 0.2045, 0.1758]], "relaxed_in": "r²SCAN+U (U = 1.7 eV on Mn)", "starting_structure": "a calculated one from the Alexandria database"}, "ground_state": {"method": "r²SCAN+U", "program": "dft", "energy_above_hull_meV_per_atom": 0}, "notes_on_the_results": {"notes": ["By their coarse meshes of k-points, the list's energies can be several meV off.", "The lowest orders that were compared lie within 1 meV per magnetic atom of each other, so in this method the crystal would order only below about 10 K, if at all, unless other pairs of spins couple more strongly.", "The magnetic order is undecided, since the lowest states are too close to rank with confidence. One of them has a net moment of 5.0 μB per formula unit, and the values are for another. Spins are opposed in half of the Mn–Mn pairs at 4.98 Å and in half at 6.12 Å. The spins form (100) layers 2.5 Å apart, two up and two down.", "This is the lowest state found from seven collinear starts. The list's distances and energies, per Mn, are from rougher runs with fewer k-points, on the structure relaxed from parallel spins. With the full k-points, and relaxed only where that promised a gain, this state lies 0.3 meV per Mn below parallel spins. Relaxing this order promised next to no gain, so its structure is the one to which the parallel start relaxed. The gap depends on the order: in r²SCAN+U and on the same k-points, another state, with a net moment of 5.0 μB per formula unit, has a gap that is 0.23 eV narrower. The list leaves out further states, from +0.2 up."]}}